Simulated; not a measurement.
{"step": "CFO* → CF* + O*", "face": "Ir(211)", "about": "Part of a network of reactions for the thermal atomic layer deposition of Ir on itself. The slab was cut from the crystal at rev-vdW-DF2's lattice (a = 3.859 Å), and is 8.5 Å thick, with its lowest 50% of atoms held. It has (111) terraces three atoms wide, between (100) steps. In rev-vdW-DF2's tests of this slab with Cl, CO and an adatom, a finer k-mesh than the energies' moved an energy of adsorption by up to 0.008 eV (0.4%), a wider cell (where the site was the same) by 0.009 eV (0.5%), and more held layers by 0.02 eV (1.2%), where the percentages are of those energies' mean size.", "method": "Plane-wave PAW DFT in our DFT code. rev-vdW-DF2 made the structures and vibrations, from starts that learned potentials proposed, and r²SCAN+rVV10, optB88-vdW and RPBE are single points on those structures. optB88-vdW is close kin to rev-vdW-DF2, so their agreement shows little, and RPBE has no dispersion, so it binds large fragments too weakly. A star marks what is adsorbed. Each fragment is alone in its cell on a clean face, where a film that grows is crowded and rough. Energies are electronic, with no zero-point energy unless they say so. The slab is Ir72, with its lowest 36 atoms held, in a cell of 1.09 nm² by 25 Å, with a dipole correction. Its k-mesh is 2×2 shifted for structures and 3×3 shifted for energies, which are extrapolated from a Gaussian smearing of 0.2 eV. Each energy had a search for lower electronic states. rev-vdW-DF2's also tested for a magnet, and the other methods have spin only where it found one. Wavenumbers are with the slab held still, so by the reduced mass the stretch of a bond to one of its atoms is too low, by up to about half where that atom is much the lighter. Reactants and products are each at their lowest found, and apart, from runs that aren't among those timed here. Atoms count as bonded within 1.22 times the sum of their covalent radii plus 0.1 Å, and hollows of different stacking aren't told apart.", "search": "The learned potential PET-MAD began 18 scans and 40 guesses with the bonds half made, and refined the lowest, which it also tried at 24 other places. Another learned potential climbed from 32 copies of the lowest tops. DFT tried 3 of the lowest paths, and a lower one may exist. Moves between sites and conformers are taken to be faster than the step. One calculator jumped between all these structures, which is the likely cause of any warning on its trajectory's energy.", "known_errors": ["Against 15 barriers of small molecules on Ru, Rh, Ir and NiAl, derived from measurements (three are those of functionals that match molecular beams, one of them RPBE), the mean absolute error was 0.41 eV (46% of the mean size) in rev-vdW-DF2, 0.50 (55%) in r²SCAN+rVV10, 0.35 (39%) in optB88-vdW and 0.16 (18%) in RPBE. On average rev-vdW-DF2 put the 7 from the gas 0.56 eV (77%) too low, the 5 splittings on the surface 0.29 eV (31%) too low and the 3 recombinations 0.28 eV (22%) too high. In rev-vdW-DF2, 29 differences between them of over 0.2 eV (0.87 on average) were 58% off, and 86% had the right sign. So rev-vdW-DF2 missed our pass mark (0.2 eV and 25%, with differences under 50% off and 85% right in sign). RPBE met it. Trends between faces are barely tested. No measured case had a halogen, a precursor or a large ligand, or was on Mo or a silicide.", "A random 162 steps were searched again on PET-MAD alone, about three times as hard and from another seed. In rev-vdW-DF2 its top was over 0.1 eV lower (about 14% of a typical barrier) in 24, and that much higher in 11. Only 10 of the lower ones were converged saddles that lead to the products, and those were at most 0.5 eV lower.", "As a test of the program alone, VASP made r²SCAN+rVV10 single points on the same structures for 1099 steps of smaller fragments without spin. Its barriers differed from our DFT code's by a mean 0.004 eV (0.6% of their mean size), and by at most 0.03."], "outcome": "The top is a saddle that was converged on DFT's forces, with a negative curvature along its mode. DFT relaxations from its two sides gave the structures before and after it. Those could stop at 0.05 eV/Å, so either may be a shelf and no true minimum.", "top_above_the_reactants_eV": {"rev-vdW-DF2": 1.58, "r²SCAN+rVV10": 1.54, "optB88-vdW": 1.65, "RPBE": 1.97, "range": "0.43 eV, 26% of their mean size (0.11 eV without RPBE)"}, "reaction_energy_eV": {"rev-vdW-DF2": -0.08, "r²SCAN+rVV10": -0.09, "optB88-vdW": -0.03, "RPBE": 0.06, "range": "0.15 eV, of values near zero (0.06 eV without RPBE)", "signs": "differ, but only by RPBE's"}, "rates": {"about": "By transition-state theory, at kT/h over the highest in free energy of the top and the two sides, with no tunnelling, diffusion or count of equivalent paths. Where two fragments meet, a constant is per site, and is to be multiplied by both coverages. The adsorbate's atoms vibrate harmonically on a rigid slab, with imaginary modes and those under 50 cm⁻¹ raised to that, which understates the entropy of what is loosely bound.", "°C": [200, 300, 400], "forward": {"rev-vdW-DF2_zero_point_change_to_the_top_eV": -0.05, "rev-vdW-DF2_prefactor_over_the_top_at_300_°C_per_s": "1.5e+12", "log10_rate_constant_per_s": {"rev-vdW-DF2": [-4.1, -1.2, 0.8], "r²SCAN+rVV10": [-3.6, -0.8, 1.1], "optB88-vdW": [-4.8, -1.8, 0.3], "RPBE": [-8.2, -4.6, -2.1], "range": [4.6, 3.8, 3.2], "range_without_RPBE": [1.2, 1.0, 0.8]}}, "backward": {"rev-vdW-DF2_zero_point_change_to_the_top_eV": -0.01, "rev-vdW-DF2_prefactor_over_the_top_at_300_°C_per_s": "4.6e+12", "log10_rate_constant_per_s": {"rev-vdW-DF2": [-4.9, -1.8, 0.4], "r²SCAN+rVV10": [-4.6, -1.5, 0.6], "optB88-vdW": [-5.1, -2.0, 0.2], "RPBE": [-7.6, -4.1, -1.6], "range": [3.0, 2.6, 2.2], "range_without_RPBE": [0.5, 0.5, 0.4]}}}, "in_rev-vdW-DF2": {"apart": {"CFO*": "O to 1 Ir; C to 1 Ir", "CF*": "C to 3 Ir", "O*": "O to 2 Ir"}, "along_the_path": {"before": {"eV_against_the_top_on_the_structures_mesh": -1.56, "parting_O1–C2_Å": 1.26, "bonded": "O to 1 Ir; C to 1 Ir"}, "top": {"eV_against_the_top_on_the_structures_mesh": 0.0, "parting_O1–C2_Å": 2.07, "bonded": "O to 2 Ir; C to 2 Ir"}, "after": {"eV_against_the_top_on_the_structures_mesh": -0.25, "parting_O1–C2_Å": 2.91, "bonded": "O to 2 Ir; C to 2 Ir"}}, "at_the_top": {"bonds_to_the_slab_Å": {"O1–Ir(s)": [1.97, 2.03], "C2–Ir(s)": [1.96, 1.96]}, "own_bonds_Å": {"C2–F3": 1.31}, "bader_charge_e": -0.84, "bader_charges_e": {"O1": -0.74, "C2": 0.53, "F3": -0.63}, "work_function_eV": {"clean": 5.53, "with_it": 5.58}, "d_band_centre_of_the_bonded_atoms_when_clean_eV": -2.06, "largest_move_of_a_slab_atom_Å": 0.19, "wavenumbers_cm-1": "383i 149 184 321 377 406 545 600 1219", "structure_Å": "O1 0.00 0.00 0.63; C2 -1.62 1.29 0.66; F3 -1.34 1.83 1.81; Ir(s) 0.60 0.25 -1.30; Ir(s) -0.94 -1.62 0.01; Ir(s) -1.50 1.97 -1.18; Ir(s) -3.05 0.11 0.02"}}, "run_times": ["a search for a fragment's poses with the learned potential PET-MAD (75 atoms): 370 s on 16 vCPUs (AMD EPYC).", "a search for a step's saddles with the learned potential PET-MAD (75 atoms): 371 s on 16 vCPUs (Intel Xeon).", "rev-vdW-DF2 search for a saddle and its ends in our DFT code, with the learned potential PET-MAD choosing the steps (75 atoms): 1,289 s on 16 vCPUs (AMD EPYC).", "rev-vdW-DF2 relaxation of a slab in our DFT code (72 atoms): 37 s on 16 vCPUs (AMD EPYC).", "rev-vdW-DF2 single point on a slab in our DFT code, with a search for lower electronic states, 3 runs (72 to 75 atoms): 23 to 317 s each on 16 vCPUs (AMD EPYC).", "r²SCAN+rVV10 single point on a slab in our DFT code, with a search for lower electronic states, 2 runs (72 to 75 atoms): 120 to 739 s each on 16 vCPUs (AMD EPYC, Intel Xeon).", "optB88-vdW single point on a slab in our DFT code, with a search for lower electronic states, 2 runs (72 to 75 atoms): 48 to 58 s each on 16 vCPUs (AMD EPYC).", "RPBE single point on a slab in our DFT code, with a search for lower electronic states, 2 runs (72 to 75 atoms): 37 to 124 s each on 16 vCPUs (AMD EPYC, Intel Xeon).", "searches for saddles and their ends with a learned potential, and not DFT (75 atoms): 21 s on one shared H100.", "rev-vdW-DF2 force constants of an adsorbate by finite differences in our DFT code (75 atoms): 987 s on 16 vCPUs (Intel Xeon)."]}